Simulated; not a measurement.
{"formula": "Cu3B6O12·H2O", "space_group": "Fdd2", "property": "relaxed structure and formation energy", "method": {"name": "r²SCAN", "program": "dft", "known_error": "On oxides and halides in our tests, it missed measured formation enthalpies by 0.07 eV per atom and volumes by 1% on average. Its competing phases and elements may have used any of our builds. Put on one zero, their energies agreed within 0.13 meV per atom in nine of ten, but about one magnetic run in fifty ended in another state."}, "notes": ["A learned potential took the relaxation's first steps, and DFT finished it. No distortion of lower symmetry was looked for, except any that an order of spins or orbitals brings, so the crystal may be unstable against one.", "The hull is built from a list of measured and predicted phases of these elements, in the same method. Most of those were relaxed by a learned potential and then loosely by DFT, which in a few left the potential's cell as it was.", "In our tests the cohesive energies of 22 transition metals missed by 0.4 eV per atom on average, and a compound carries its elements' errors in proportion.", "A label such as Cu1 counts that element's sites, in the structure's order.", "The formation energy is relative to fcc Cu, H₂ molecules, α-rhombohedral B and O₂ molecules.", "Our list of phases has no other structure of this formula, so none was compared.", "r²SCAN can choose the wrong magnetic order, or give one to a crystal that really has none."], "caution": "Some of these results are doubtful; see the notes after them.", "values": {"formation_energy_eV_per_atom": -1.938, "energy_above_hull_meV_per_atom": 23, "cohesive_energy_eV_per_atom": 5.71, "band_gap_eV": 1.57, "gap_is_direct": false, "least_direct_gap_eV": 1.58, "density_g_per_cm3": 4.1, "volume_Å3_per_atom": 7.86, "magnetic_order": "ferrimagnetic", "kind_of_order_is_decided_in_this_method": false, "net_moment_μB_per_formula_unit": 2.0, "dimensions_of_bonding": 3, "is_polar": true, "nearest_neighbours_Å": {"H–O": 0.96, "B–O": 1.46, "Cu–O": 1.9}, "neighbours": {"Cu1": "5 O (2 at 2.01, 2 at 2.03 and 1 at 2.14 Å) [CuO₅ square pyramid; 2 more O at 2.85 Å]", "Cu2": "4 O at 1.90 to 1.99 Å [CuO₄ square, angles 86 to 94°]", "H": "1 O at 0.96 Å, facing 1 O at 2.01 Å (O–H···O 113°)", "B1, B2 and B3": "4 O at 1.46 to 1.49 Å", "O1": "2 H at 0.96 Å (111° apart) and 1 Cu at 2.14 Å", "O2, O3, O4, O5, O6 and O7": "2 B at 1.46 to 1.49 Å (114 to 123° apart) and 1 Cu at 1.90 to 2.03 Å"}, "shortest_distances_of_other_pairs_Å": {"Cu–Cu": 3.54}, "lowest_mixture_of_other_formulas": [{"formula": "CuB2O4", "space_group": "I-42d", "share_of_atoms": 0.778, "formation_energy_eV_per_atom": -2.092, "structure_is_from": "the Materials Project"}, {"formula": "H3BO3", "space_group": "P3_2", "share_of_atoms": 0.194, "formation_energy_eV_per_atom": -1.61, "structure_is_from": "the Materials Project"}, {"formula": "CuO", "space_group": "C2/c", "share_of_atoms": 0.028, "formation_energy_eV_per_atom": -0.771, "structure_is_from": "the Materials Project"}], "energy_above_that_mixture_meV_per_atom": 23}, "structure": {"cell": {"a": 16.148, "b": 16.555, "c": 5.647}, "sites": [["Cu", "8a", 0, 0, 0], ["Cu", "16b", 0.0899, 0.1713, 0.6114], ["H", "16b", 0.0239, 0.0418, 0.4756], ["B", "16b", 0.0174, 0.3322, 0.6808], ["B", "16b", 0.0834, 0.2706, 0.0403], ["B", "16b", 0.1221, 0.3776, 0.3603], ["O", "8a", 0, 0, 0.3798], ["O", "16b", 0.0027, 0.2487, 0.6069], ["O", "16b", 0.0416, 0.3856, 0.4806], ["O", "16b", 0.0605, 0.1376, 0.2841], ["O", "16b", 0.0825, 0.3333, 0.8592], ["O", "16b", 0.1156, 0.0486, 0.9905], ["O", "16b", 0.1213, 0.1961, 0.9414]], "relaxed_in": "r²SCAN", "before_relaxation": {"source": "a calculated one from the Materials Project", "space_group": "Fdd2", "cell": {"a": 16.31, "b": 16.698, "c": 5.69}, "sites": [["Cu", "8a", 0, 0, 0], ["Cu", "16b", 0.0891, 0.1709, 0.6111], ["H", "16b", 0.0224, 0.0432, 0.473], ["B", "16b", 0.0177, 0.3321, 0.6796], ["B", "16b", 0.0835, 0.2703, 0.0396], ["B", "16b", 0.1224, 0.377, 0.3596], ["O", "8a", 0, 0, 0.378], ["O", "16b", 0.0022, 0.2489, 0.6065], ["O", "16b", 0.042, 0.3846, 0.4785], ["O", "16b", 0.0599, 0.1368, 0.2822], ["O", "16b", 0.0824, 0.3327, 0.858], ["O", "16b", 0.1161, 0.0482, 0.9902], ["O", "16b", 0.1212, 0.1957, 0.9417]]}}, "notes_on_the_results": {"notes": ["Through its 5 O, Cu1 shares corners with 8 B. Through its 4 O, Cu2 shares corners with 8 B. Through its 4 O, each B shares corners with 4 Cu and 4 B (B–O–B 114 to 123°).", "The relaxed crystal is itself among the listed phases, one from the Materials Project, and the Materials Project or the COD lists a sample in its space group.", "The magnetic order is undecided, since the lowest states are too close to rank with confidence.", "The band gap is indirect, from a point near k = (1, 1, 0.18) to the zone-boundary point k = (1, 0, 0). Both edges of the gap belong to the majority spin. The least direct gap within one spin lies at a point near k = (1, 1, 0.17). Here k is in the reciprocal axes of the conventional cell.", "Without a U, the gap in r²SCAN of a compound with moments on an open d shell can be several times too narrow."]}, "run_times": {"relaxation_and_ground_state": ["The learned potential PET-MAD, first guess at the structure, which DFT may not use (48 atoms): 21 s on 4 vCPUs (AMD EPYC).", "r²SCAN single point, 21 runs (spin-polarised): from 11 s (48 atoms, 24 k-points, light settings) to 80 s (48 atoms, 160 k-points) on 16 vCPUs (AMD EPYC), summing to 8.7 min.", "r²SCAN single point (48 atoms, 24 k-points, light settings): 18 s on 4 vCPUs (AMD EPYC).", "r²SCAN relaxation (48 atoms, 24 k-points, spin-polarised, 5 steps): 28 s on 16 vCPUs (AMD EPYC).", "r²SCAN single point with band energies, 2 runs (48 atoms, 160 k-points, spin-polarised): 88 s (bands at 20 k-points) and 2.0 min (bands at 64 k-points) on 16 vCPUs (AMD EPYC).", "Together these used 3.4 vCPU-hours."]}}